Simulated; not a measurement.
{"formula": "Au2PuCl6", "space_group": "C2/c", "property": "magnetic ordering temperature, exchange couplings and magnons", "method": {"name": "r²SCAN linear response, with a classical Monte Carlo", "program": "The DFT code and UppASD 6.0.2", "known_error": "Our tests had too few crystals with such spins to give its error, but a weak ferromagnet's temperature can be over ten times too high."}, "notes": ["These values belong to the calculated collinear order, which may well not be the real one, and another order would have others.", "The spins are turned slightly, with all the electrons free to relax, and the energy is mapped on E = −Σ J e·e over pairs of unit vectors, so a positive J favours parallel spins.", "The response is on a k-mesh of 196 points, with 192 empty bands and a smearing of 0.1 eV.", "The Curie–Weiss temperature is much rougher than an ordering temperature, and can have the wrong sign where couplings compete.", "The remaining notes are on the crystal's structure and ground state.", "A partly filled 5f shell has several states in r²SCAN, and a calculation can end in one that is up to 0.1 eV per atom above the lowest, with another gap and another ranking of the magnetic orders.", "r²SCAN puts the filled 5f levels of plutonium too high and the empty ones too low, which can close a gap, and then makes its magnetic order unreliable.", "Without a U, r²SCAN+rVV10 can turn an insulating oxide or halide with moments into a metal.", "r²SCAN+rVV10 can give a metal moments that are too large, or that the real one lacks, and can choose the wrong order."], "caution": "Some of these results are doubtful; see the notes after them.", "values": {"curie_temperature_K": null}, "structure": {"cell": {"a": 12.509, "b": 12.362, "c": 6.376, "beta": 98.13}, "sites": [["Au", "8f", 0.1181, 0.0016, 0.3356], ["Pu", "4e", 0, 0.3921, 0.25], ["Cl", "8f", 0.1171, 0.4381, 0.6248], ["Cl", "8f", 0.1255, 0.2617, 0.1111], ["Cl", "8f", 0.1263, 0.1347, 0.5915]], "relaxed_in": "r²SCAN+rVV10", "starting_structure": "a calculated one from the Alexandria database"}, "ground_state": {"method": "r²SCAN+rVV10", "program": "dft", "energy_above_hull_meV_per_atom": 77, "magnetic_order": "ferromagnetic", "kind_of_order_is_decided_in_this_method": false}, "notes_on_the_results": {"notes": ["Because of the f moments of Pu, none of the figures below is given as a value.", "An oxide or a halide without a gap is often a false metal, whose couplings can be far from the real crystal's.", "In this calculation it is a metal. Its spins are Pu 4.18 μB, with what they induce around them. Spin–orbit coupling is left out, and the functional describes the f moments of Pu badly, so what follows may be far from the truth.", "The chief couplings in meV, each with the first atom's number of such neighbours: Pu–Pu +3.76 (2 at 4.16 Å), −0.02 (2 at 6.38 Å), −0.16 (2 at 8.20 Å).", "All of one atom's couplings add up to: Pu +7.16 meV. The model fades them out between 7 and 14 Å, and each sum is of the faded ones, though the chief couplings are given whole.", "Cooled in UppASD, the model ends in a spiral with a period of about 16 Å, 0.25 meV per spin below this order. That gain is 6.5% of the cooled state's energy. In that state the Pu–Pu pairs at 8.20 Å that are parallel in this order have a mean cosine of −0.72, and the Pu–Pu pairs at 10.20 Å that are parallel in this order have a mean cosine of +0.01.", "In a classical Monte Carlo (UppASD) the cooled state orders at 5.1 K, against 30 K in mean field. That state isn't the collinear order that was calculated. The Curie–Weiss temperature is +28 K.", "The remaining notes are on the crystal's structure and ground state.", "The crystal's relaxation moved far from the starting structure.", "The ground state's moments on plutonium are the spins alone, without the orbital moments that spin–orbit coupling brings. The real moments on plutonium, and their order, may be quite different, or they may vanish.", "The magnetic order is undecided, since the lowest states are too close to rank with confidence."]}, "run_times": {"this_property": ["r²SCAN single point (18 atoms, 30 k-points, spin-polarised, light settings): 21 s on 16 vCPUs (AMD EPYC).", "r²SCAN single point with exchange couplings (18 atoms, 196 k-points, spin-polarised): 20 min on 32 vCPUs (Intel Xeon).", "UppASD, classical Heisenberg Monte Carlo temperature scan with the model's ground state (2 spins and 52 couplings per cell, supercells of some thousands of spins): 26 s on 16 vCPUs (Intel Xeon).", "Together these used 11 vCPU-hours."]}}